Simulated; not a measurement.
{"step": "Ni(tmeda)Cl2* + SiH3* → Ni(tmeda)Cl* + SiH3Cl*", "abbreviations": {"tmeda": "tetramethylethylenediamine, C6H16N2"}, "face": "NiSi₂(111)", "about": "Part of a network of reactions for the thermal atomic layer deposition of NiSi2 on itself. The slab was cut from the crystal at rev-vdW-DF2's lattice (a = 5.437 Å), and is 10.9 Å thick, with its lowest 50% of atoms held and Si outermost. In rev-vdW-DF2 it had the lowest surface energy of 18 endings of 9 low-index faces that aren't polar, each in its smallest cell, at chemical potentials midway between those of the film's equilibria with its two neighbouring solids. In rev-vdW-DF2's tests of this slab with Cl, CO and an adatom, a finer k-mesh than the energies' moved an energy of adsorption by up to 0.02 eV (2.5%), a wider cell (where the site was the same) by 0.009 eV (1.1%), and more held layers by 0.01 eV (1.2%), where the percentages are of those energies' mean size.", "method": "Plane-wave PAW DFT in our DFT code. rev-vdW-DF2 made the structures and vibrations, from starts that learned potentials proposed, and r²SCAN+rVV10, optB88-vdW and RPBE are single points on those structures. optB88-vdW is close kin to rev-vdW-DF2, so their agreement shows little, and RPBE has no dispersion, so it binds large fragments too weakly. A star marks what is adsorbed. Each fragment is alone in its cell on a clean face, where a film that grows is crowded and rough. Energies are electronic, with no zero-point energy unless they say so. The slab is Ni48Si96, with its lowest 72 atoms held, in a cell of 1.54 nm² by 32.5 Å, with a dipole correction. Its k-mesh is 2×2 shifted for structures and 2×2 shifted for energies, which are extrapolated from a Gaussian smearing of 0.2 eV. Each energy had a search for lower electronic states. rev-vdW-DF2's also tested for a magnet, and the other methods have spin only where it found one. Wavenumbers are with the slab held still, so by the reduced mass the stretch of a bond to one of its atoms is too low, by up to about half where that atom is much the lighter. Reactants and products are each at their lowest found, and apart, from runs that aren't among those timed here. For a metal complex that any cycle doses, a whole silane, H2, O2, O3 and N2O, that is only among the forms in which it lands from the gas. Atoms count as bonded within 1.22 times the sum of their covalent radii plus 0.1 Å, and hollows of different stacking aren't told apart.", "search": "The learned potential PET-MAD began 36 scans and 80 guesses with the bonds half made, and refined the lowest. Another learned potential climbed from 32 copies of the lowest tops. DFT tried 1 of the lowest paths, and a lower one may exist. Moves between sites and conformers are taken to be faster than the step. One calculator jumped between all these structures, which is the likely cause of any warning on its trajectory's energy.", "known_errors": ["Against 15 barriers of small molecules on Ru, Rh, Ir and NiAl, derived from measurements (three are those of functionals that match molecular beams, one of them RPBE), the mean absolute error was 0.41 eV (46% of the mean size) in rev-vdW-DF2, 0.50 (55%) in r²SCAN+rVV10, 0.35 (39%) in optB88-vdW and 0.16 (18%) in RPBE. On average rev-vdW-DF2 put the 7 from the gas 0.56 eV (77%) too low, the 5 splittings on the surface 0.29 eV (31%) too low and the 3 recombinations 0.28 eV (22%) too high. In rev-vdW-DF2, 29 differences between them of over 0.2 eV (0.87 on average) were 58% off, and 86% had the right sign. So rev-vdW-DF2 missed our pass mark (0.2 eV and 25%, with differences under 50% off and 85% right in sign). RPBE met it. Trends between faces are barely tested. No measured case had a halogen, a precursor or a large ligand, or was on Mo or a silicide.", "In all 26 whole reactions that were checked against tabulated enthalpies (of metal halides, carbonyls and RuO₄), all four methods put the way from the gaseous precursor to the film too far uphill, by a mean 1.6 to 1.9 eV a molecule (47% to 57% of the mean size). Their spread doesn't show this error, and how it's shared among the steps is unknown.", "A random 162 steps were searched again on PET-MAD alone, about three times as hard and from another seed. In rev-vdW-DF2 its top was over 0.1 eV lower (about 14% of a typical barrier) in 24, and that much higher in 11. Only 10 of the lower ones were converged saddles that lead to the products, and those were at most 0.5 eV lower.", "As a test of the program alone, VASP made r²SCAN+rVV10 single points on the same structures for 1099 steps of smaller fragments without spin. Its barriers differed from our DFT code's by a mean 0.004 eV (0.6% of their mean size), and by at most 0.03."], "outcome": "On the lowest proposed path DFT couldn't converge this step's saddle, so the barrier is only an estimate, which may be too high or too low. The top is no stationary point: DFT relaxed it with its reacting coordinates held where PET-MAD's path was highest, and with springs on any other bond within the adsorbate that was about to part. Its distances from the slab were held too, as a first relaxation slid away from that point or was otherwise unsound. ", "reaction_energy_eV": {"rev-vdW-DF2": -0.88, "r²SCAN+rVV10": -0.52, "optB88-vdW": -0.79, "RPBE": -0.65, "range": "0.36 eV, 51% of their mean size (0.36 eV without RPBE)", "signs": "agree"}, "in_rev-vdW-DF2": {"apart": {"Ni(tmeda)Cl2*": "Cl to 1 Si (×2)", "SiH3*": "Si to 1 Si", "Ni(tmeda)Cl*": "Ni to 1 Ni and 2 Si; N to 1 Si; Cl to 1 Si", "SiH3Cl*": "no bond to the slab"}, "at_the_top": {"bonds_to_the_slab_Å": {"Cl26–Si(s)": [2.23], "Si28–Si(s)": [2.35]}, "own_bonds_Å": {"Ni1–N6": 2.03, "C2–N6": 1.48, "N6–C7": 1.48, "N6–C11": 1.49, "C11–C14": 1.52, "Ni1–N17": 1.98, "C14–N17": 1.49, "N17–C18": 1.48, "N17–C22": 1.48, "Ni1–Cl26": 2.25, "Ni1–Cl27": 2.21, "Si28–H29": 1.5, "Si28–H30": 1.5, "Si28–H31": 1.5}, "bader_charge_e": -0.39, "bader_charges_e": {"Ni1": 0.65, "C2": 0.29, "N6": -0.92, "C7": 0.29, "C11": 0.3, "C14": 0.31, "N17": -0.91, "C18": 0.29, "C22": 0.29, "Cl26": -0.68, "Cl27": -0.59, "Si28": 1.94}, "work_function_eV": {"clean": 4.74, "with_it": 2.81}, "moment_of_the_cell_μB": 0.75, "largest_move_of_a_slab_atom_Å": 0.12, "wavenumbers_cm-1": "37i 15 35 38 45 53 58 79 92 116 155 169 180 189 205 219 224 243 245 270 271 277 281 288 291 296 307 380 398 429 443 472 477 486 503 578 748 779 824 892 920 929 930 975 980 990 1023 1034 1075 1077 1103 1143 1167 1193 1218 1222 1259 1262 1327 1361 1381 1387 1407 1416 1421 1424 1430 1439 1440 1445 1446 1449 1456 1462 2088 2099 2128 2889 2890 2893 2896 2897 2917 2983 3003 3005 3011 3013 3019 3049 3062 3062 3070"}}, "notes": ["Ni(tmeda)Cl2* is taken as it lands from the gas, with no full bond from its Ni to the slab. A form with one may be much lower, and may be the one in which it lands on another face.", "SiH3Cl* is taken as it lands from the gas, with no full bond from its Si to the slab. A form with one may be much lower, and may be the one in which it lands on another face.", "Whatever has over nine atoms other than H is in a wider cell than the rest. Each energy is taken against its own cell's clean slab.", "Past the top further bonds part, to give Ni(tmeda)* + SiH2Cl* + Cl* + H*, so the path doesn't end at the equation's products, and any backward rate follows only from detailed balance."], "run_times": ["a search for a fragment's poses with the learned potential PET-MAD (171 atoms): 3,891 s on 16 vCPUs (Intel Xeon).", "a search for a step's saddles with the learned potential PET-MAD (175 atoms): 7,758 s on 16 vCPUs (Intel Xeon).", "rev-vdW-DF2 search for a saddle and its ends in our DFT code, with the learned potential PET-MAD choosing the steps (175 atoms): 22,264 s on 16 vCPUs (Intel Xeon).", "rev-vdW-DF2 relaxation of a slab in our DFT code (144 atoms): 56 s on 16 vCPUs (AMD EPYC).", "rev-vdW-DF2 single point on a slab in our DFT code, with a search for lower electronic states, 3 runs (144 to 175 atoms): 79 to 1,166 s each on 16 vCPUs (AMD EPYC, Intel Xeon).", "r²SCAN+rVV10 single point on a slab in our DFT code, with a search for lower electronic states, 2 runs (144 to 175 atoms): 226 to 771 s each on 16 vCPUs (AMD EPYC, Intel Xeon).", "optB88-vdW single point on a slab in our DFT code, with a search for lower electronic states, 2 runs (144 to 175 atoms): 64 to 650 s each on 16 vCPUs (AMD EPYC, Intel Xeon).", "RPBE single point on a slab in our DFT code, with a search for lower electronic states, 2 runs (144 to 175 atoms): 70 to 703 s each on 16 vCPUs (AMD EPYC, Intel Xeon).", "searches for saddles and their ends with a learned potential, and not DFT (175 atoms): 22 s on one shared H100.", "rev-vdW-DF2 relaxation of a held top in our DFT code, with the learned potential PET-MAD choosing the steps (175 atoms): 431 s on 16 vCPUs (Intel Xeon).", "rev-vdW-DF2 force constants of an adsorbate by finite differences in our DFT code, 6 runs (175 atoms): 1,641 to 2,264 s each on 16 vCPUs (AMD EPYC)."]}